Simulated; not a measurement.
{"formula": "C10H9NO4", "space_group": "P-1", "property": "Bader charges", "method": {"name": "r²SCAN+rVV10, with Bader's analysis of the density", "program": "our DFT code", "known_error": "In our tests on over 100 crystals, our DFT code's and VASP's mean charges of an element differed by 0.01 e in the median, and by about 0.3 e at most, in perchlorates, where our DFT code's match a calculation with all the electrons."}, "notes": ["Sites are numbered by element in the order of the structure's list, and are given only where an element's atoms differ by 0.05 e or more.", "A Bader charge is not an oxidation state: in a salt it's usually smaller, and in an alloy it also counts how the atoms share the space.", "Our own script averages the atoms' charges, and gives any maximum of the density on a bond between two like atoms of a non-metal or metalloid to those atoms.", "The remaining notes are on the crystal's structure and ground state.", "In a crystal of molecules, the gap in r²SCAN+rVV10 was typically 35 to 45% narrower than by G₀W₀ in our tests."], "caution": "The crystal's structure or ground state is in some doubt; see the notes after the results.", "values": {"mean_charges_e": {"C": 0.18, "H": 0.15, "O": -0.87, "N": 0.35}, "charges_of_unlike_sites_e": {"C1": 1.63, "C2": -0.03, "C3": -0.01, "C4": -0.01, "C5": -0.01, "C6": 0.0, "C7": -0.02, "C8": -0.01, "C9": 0.22, "C10": 0.02, "H1": 0.66, "H2": 0.1, "H3": 0.1, "H4": 0.04, "H5": 0.13, "H6": 0.06, "H7": 0.06, "H8": 0.1, "H9": 0.12, "O1": -1.24, "O2": -1.24, "O3": -0.5, "O4": -0.5}, "mean_basin_volumes_Å3": {"C": 9.8, "H": 5.3, "O": 16.3, "N": 6.7}}, "structure": {"cell": {"a": 6.941, "b": 8.023, "c": 8.239, "alpha": 75.52, "beta": 81.52, "gamma": 85.45}, "sites": [["C", "2i", 0.1069, 0.2168, 0.3921], ["C", "2i", 0.1736, 0.4538, 0.1443], ["C", "2i", 0.1795, 0.3906, 0.3117], ["C", "2i", 0.1807, 0.7716, 0.1081], ["C", "2i", 0.2295, 0.6244, 0.0451], ["C", "2i", 0.238, 0.9319, 0.0133], ["C", "2i", 0.2648, 0.4747, 0.4256], ["C", "2i", 0.3291, 0.6429, 0.8807], ["C", "2i", 0.3471, 0.9438, 0.8557], ["C", "2i", 0.3913, 0.8021, 0.7864], ["H", "2i", 0.0112, 0.9792, 0.6384], ["H", "2i", 0.0944, 0.7603, 0.2308], ["H", "2i", 0.1296, 0.3684, 0.0742], ["H", "2i", 0.155, 0.5067, 0.5241], ["H", "2i", 0.2019, 0.0459, 0.0609], ["H", "2i", 0.3385, 0.591, 0.3564], ["H", "2i", 0.3692, 0.3843, 0.4931], ["H", "2i", 0.3604, 0.5305, 0.829], ["H", "2i", 0.4688, 0.819, 0.6599], ["O", "2i", 0.044, 0.1342, 0.2927], ["O", "2i", 0.1034, 0.156, 0.5461], ["O", "2i", 0.3554, 0.2384, 0.8126], ["O", "2i", 0.4607, 0.8839, 0.3646], ["N", "2i", 0.4175, 0.1107, 0.761]], "relaxed_in": "r²SCAN+rVV10", "starting_structure": "a measured one from the Crystallography Open Database"}, "ground_state": {"method": "r²SCAN+rVV10", "program": "our DFT code", "energy_above_hull_meV_per_atom": 336, "magnetic_order": "none"}, "notes_on_the_results": {"notes": ["The remaining notes are on the crystal's structure and ground state.", "Its volume ends 8% smaller and its cell's a ends 6% shorter than in the measured structure from which it began. The calculation leaves out thermal and zero-point expansion."]}, "run_times": {"this_property": ["Our DFT code, r²SCAN+rVV10 single point with Bader charges (48 atoms, 96 k-points): 32 s on 16 vCPUs (AMD EPYC)."]}}